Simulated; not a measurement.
{"formula": "Pu2Br3F", "space_group": "C2/m", "property": "magnetic ground state among collinear orders", "method": {"name": "r²SCAN+U (U = 1 eV on Pu)", "program": "dft", "known_error": "Our tests don't give its error for the magnetic order of a compound of Np or Pu, and it can choose the wrong order, or give one to a crystal that really has none."}, "notes": ["The moments are spins alone, and a site's is that within a sphere whose radius is about 0.4 of its atom's shortest bond.", "A label such as Pu1 counts that element's sites, in the structure's order.", "The values with spin–orbit coupling rest on a further run, with no atom moved and the spins started along c. All the others leave it out. A small change in an actinide's spin doesn't show that the coupling matters little.", "The moments on plutonium are the spins alone, without the orbital moment, which opposes the spin and is usually as large or larger. The real moments on plutonium, and their order, may be quite different, or they may vanish. With five 5f electrons plutonium's real moment is about 1 μB at most, and with six it is zero, so a larger spin here doesn't mean a larger real moment.", "With spin–orbit coupling a gap in r²SCAN+U is usually too narrow, so it needn't be nearer the real one than the gap without."], "caution": "Some of these results are doubtful; see the notes after them.", "values": {"magnetic_order": "ferromagnetic", "kind_of_order_is_decided_in_this_method": true, "net_moment_μB_per_formula_unit": 12.0, "magnetisation_T": 0.81, "site_moments_μB": {"Pu1": 5.17, "Pu2": 5.28, "Br3": -0.03}, "with_spin_orbit": {"sizes_of_spin_moments_μB": {"Pu": {"from": 4.99, "to": 5.11}}, "net_spin_moment_μB_per_formula_unit": 11.75}, "without_it_on_the_same_k_points": {"sizes_of_spin_moments_μB": {"Pu": {"from": 5.17, "to": 5.28}}, "net_spin_moment_μB_per_formula_unit": 12.0}, "list_of_orders": [{"order": "parallel spins", "energy_meV_per_magnetic_atom": 0}, {"order": "spins opposed in none of the Pu1–Pu2 pairs at 4.32 Å, none of the Pu1–Pu1 pairs at 4.63 Å, all of the Pu2–Pu2 pairs at 4.83 Å, none of the Pu1–Pu2 pairs at 5.82 Å and none at 6.21 Å", "energy_meV_per_magnetic_atom": 2.3}, {"order": "spins opposed in all of the Pu1–Pu2 pairs at 4.32 Å, all of the Pu1–Pu1 pairs at 4.63 Å, none of the Pu2–Pu2 pairs at 4.83 Å, none of the Pu1–Pu2 pairs at 5.82 Å and all at 6.21 Å", "energy_meV_per_magnetic_atom": 5.6}]}, "structure": {"cell": {"a": 14.956, "b": 4.388, "c": 11.82, "beta": 116.8}, "sites": [["Pu", "4i", 0.1437, 0, -0.0281], ["Pu", "4i", 0.2447, 0, 0.6791], ["Br", "4i", 0.0844, 0, 0.1886], ["Br", "4i", 0.366, 0, 0.2198], ["Br", "4i", 0.359, 0, 0.517], ["F", "4i", 0.3004, 0, 0.9197]], "relaxed_in": "r²SCAN+U (U = 1 eV on Pu)", "starting_structure": "a calculated one from the Alexandria database"}, "ground_state": {"method": "r²SCAN+U", "program": "dft", "energy_above_hull_meV_per_atom": 22}, "notes_on_the_results": {"notes": ["By their coarse meshes of k-points, the list's energies can be several meV off.", "The crystal's relaxation moved far from the starting structure.", "The lowest calculated mixture of competing phases rests on the fitted energy of Pu, with which that metal's compounds can be off by 1 eV for each of its atoms. Alloys and other metal-rich compounds of Pu are left out in r²SCAN+U, and one of them might lower the mixture.", "The pairs that Br bridges at over 140° are Pu–Br–Pu at 6.18 Å (151°).", "This is the lowest state found from 32 collinear starts. The list's distances and energies, per Pu, are from rougher runs with fewer k-points, on the structure relaxed from parallel spins. With the two compared states relaxed and with the full k-points, the best other state lies 2.3 meV per Pu higher. The list leaves out further states, from +5.7 up.", "The electrons with a U may settle in several states, and this is the lowest that a search found in this cell."]}}